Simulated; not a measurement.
{"formula": "TlInSe2", "space_group": "I4/mcm", "property": "a first look at the mean thermal expansion and, from orthorhombic up, each axis's", "method": {"name": "quasi-harmonic phonons in a learned potential, starting from the crystal as relaxed in r²SCAN+rVV10", "program": "the learned potential PET-OMat", "settings": {"potential": "PET-OMat"}, "in_general": "The potential, not DFT, relaxes the crystal, whose phonons are calculated with it pulled and pushed. Grüneisen's relation gives the expansion, at the volume of 0 K. A potential's phonons can change erratically with strain. Which axis expands most is often wrong. The potential gives the forces and stresses. Our own scripts relax the crystal and take its compliance and force constants by finite differences, phonopy interpolates those, and the scripts sum over the modes."}, "caution": "Some of these results are doubtful; see the notes after them.", "structure": {"cell": {"a": 8.06, "c": 6.859}, "sites": [["Tl", "4a", 0, 0, 0.25], ["In", "4b", 0, 0.5, 0.25], ["Se", "8h", 0.1736, 0.6736, 0]], "relaxed_in": "r²SCAN+rVV10", "starting_structure": "a measured one from the Crystallography Open Database"}, "values": {"mean_linear_thermal_expansion_at_300_K_by_a_learned_potential_in_10⁻⁶/K": null, "mean_linear_thermal_expansion_from_300_to_1000_K_by_a_learned_potential_in_10⁻⁶/K": null, "mean_Grüneisen_parameter_at_300_K_by_a_learned_potential": null, "thermal_pressure_coefficient_at_300_K_by_a_learned_potential_in_MPa/K": null, "Reuss_bulk_modulus_at_300_K_by_a_learned_potential_in_GPa": null, "heat_capacity_at_constant_pressure_at_300_K_by_a_learned_potential_in_J/(K·mol_of_atoms)": null, "thermal_expansion_along_a_at_300_K_by_a_learned_potential_in_10⁻⁶/K": null, "thermal_expansion_along_b_at_300_K_by_a_learned_potential_in_10⁻⁶/K": null, "thermal_expansion_along_c_at_300_K_by_a_learned_potential_in_10⁻⁶/K": null}, "notes_on_the_results": {"notes": ["Thermal expansion, quasi-harmonic to first order, in the learned potential PET-OMat, which learned PBE: not settled, since on a structure that the potential relaxed and DFT didn't, the crystal's phonons, averaged over its pulls and pushes, have an imaginary mode of 11i cm⁻¹ at q = (0.02, 0.02, 0.69), which has 79% of its kinetic energy on Tl. It may be unstable, or turn so under a slight strain, but a potential can also invent such a mode. Here q is in the reciprocal axes of the conventional cell."]}, "run_times": {"this_calculation": ["The learned potential PET-OMat, relaxation (8 atoms): 11 s on 4 vCPUs (AMD EPYC).", "The learned potential PET-OMat, relaxation, and quasi-harmonic phonons in supercells (8-atom unit cell): 1.9 min on 4 vCPUs (AMD EPYC).", "Together these used 8.5 vCPU-minutes."]}}